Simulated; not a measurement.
{"formula": "CuP2", "space_group": "C2/c", "property": "Bader charges", "method": {"name": "r²SCAN, with Bader's analysis of the density", "program": "our DFT code", "known_error": "In our tests on over 100 crystals, our DFT code's and VASP's mean charges of an element differed by 0.01 e in the median, and by about 0.3 e at most, in perchlorates, where our DFT code's match a calculation with all the electrons."}, "notes": ["A Bader charge is not an oxidation state: in a salt it's usually smaller, and in an alloy it also counts how the atoms share the space.", "Our own script averages the atoms' charges, and gives any maximum of the density on a bond between two like atoms of a non-metal or metalloid to those atoms.", "Electrons between the atoms, as in an electride, count as an atom's unless the density has a maximum there."], "structure": {"cell": {"a": 6.366, "b": 5.889, "c": 5.931, "beta": 120.76}, "sites": [["Cu", "4c", 0.25, 0.25, 0], ["P", "8f", 0.2007, 0.12, 0.3432]], "relaxed_in": "r²SCAN", "starting_structure": "a calculated one from the Alexandria database"}, "values": {"mean_charges_e": {"Cu": 0.35, "P": -0.18}, "mean_basin_volumes_Å3": {"Cu": 12.8, "P": 17.5}}, "ground_state": {"method": "r²SCAN", "program": "our DFT code", "energy_above_hull_meV_per_atom": 104, "magnetic_order": "none"}, "notes_on_the_results": {"notes": ["The remaining notes are on the crystal's structure and ground state.", "The crystal lies 104 meV per atom above another structure of this formula, a measured one (COD 1541349) in space group P2_1/c."]}, "run_times": {"this_property": ["Our DFT code, r²SCAN single point with Bader charges (6 atoms, 972 k-points): 31 s on 4 vCPUs (Intel Xeon)."]}}